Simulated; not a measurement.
{"formula": "Pt2In2O7", "space_group": "Fd-3m", "property": "spin–orbit splittings at the band edges", "method": {"name": "r²SCAN with spin–orbit coupling", "program": "dft", "known_error": "In our tests on 11 semiconductors with no atom heavier than tellurium, r²SCAN's split-off energies were typically 5% under the measured ones (in Carrier and Wei, arXiv:cond-mat/0403409), while its gaps are usually too narrow, and its spin splittings have had only one test against measurement (Sakano et al., arXiv:1205.3005)."}, "notes": ["The bands, and so the gap, were made self-consistent with spin–orbit coupling, with no atom moved.", "The crystal has an inversion, which with time reversal keeps every level twofold, so no band's spins are split.", "The remaining notes are on the crystal's structure and ground state.", "In our tests on compounds of Rh, Ir, Pd, Pt or Au with oxygen or a halogen, the gap in r²SCAN was typically 30 to 50% narrower than HSE06's, which may itself be too wide.", "With spin–orbit coupling a gap in r²SCAN is usually too narrow, so it needn't be nearer the real one than the gap without."], "caution": "Some of these results are doubtful; see the notes after them.", "structure": {"origin_choice": 2, "cell": {"a": 9.993}, "sites": [["Pt", "16c", 0, 0, 0], ["In", "16d", 0.5, 0.5, 0.5], ["O", "8b", 0.375, 0.375, 0.375], ["O", "48f", 0.3426, 0.125, 0.125]], "relaxed_in": "r²SCAN", "starting_structure": "a calculated one from the Materials Project"}, "values": {"r²SCAN_gap_without_the_coupling_eV": 2.74, "r²SCAN_gap_with_the_coupling_eV": 2.53, "valence_top_at": "Γ", "conduction_bottom_at": "Γ", "valence_spin_splitting_meV": 0, "valence_spin_splitting_coefficient_α_eV_Å": 0, "conduction_spin_splitting_meV": 0, "conduction_spin_splitting_coefficient_α_eV_Å": 0}, "ground_state": {"method": "r²SCAN", "program": "dft", "energy_above_hull_meV_per_atom": 0, "magnetic_order": "none"}, "notes_on_the_results": {"notes": ["Without the coupling, the valence edge at Γ is a threefold level. With it, the second pair of levels there lies 247 meV lower than the first, and the third 247 meV lower. The closest fit to one threefold level has a split-off energy of 247 meV, with the reverse of the coupling's sign in p orbitals. That doesn't count as a value, since without the coupling another level lies only 135 meV beyond it, and may be among those pairs.", "Without the coupling, the conduction edge isn't a threefold level that lies clear of the other bands, so it gets no split-off energy."]}, "run_times": {"this_property": ["r²SCAN+SOC single point with band energies (22 atoms, 4×4×4 k-mesh, with a search for the band edges over many further k-points): 12 s on 16 vCPUs (AMD EPYC)."]}}